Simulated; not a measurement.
{"material": "amorphous Ge₂₇As₂₂Se₅₁", "nominal_atomic_percent": {"As": 22.0, "Ge": 27.0, "Se": 51.0}, "how_its_cells_were_made": "A learned potential (a NEP) cooled 6 melts of about 100 atoms (starting temperature 1200 K) at 0.7 K/ps, under 0.3 GPa, and another, PET-MAD, annealed them. VASP, in r²SCAN+rVV10 without spin, then relaxed each glass's atoms and volume at 0 K. The melts were cooled under a load, which was chosen to bring six trial glasses near their measured densities. So fast a quench leaves more disorder than a real glass has, and the composition may really crystallise or unmix.", "cell": "Number 6 of 6. One cell's values scatter about the glass's.", "atoms_in_the_cell": {"As": 22, "Ge": 27, "Se": 51}, "structure": {"method": "A learned potential's quench, last relaxed in r²SCAN+rVV10 by our DFT code.", "cubic_cell_side_angstrom": 14.182, "positions_angstrom": {"As": [[4.21, 11.02, 13.76], [0.51, 0.25, 5.67], [6.51, 10.77, 11.08], [13.8, 13.72, 3.49], [3.9, 5.6, 11.88], [0.2, 13.31, 10.37], [4.13, 9.02, 1.13], [5.73, 13.81, 3.49], [12.8, 5.28, 2.01], [8.31, 6.76, 12.61], [3.54, 3.0, 3.42], [6.48, 11.98, 13.28], [11.12, 12.4, 9.52], [11.78, 11.82, 6.07], [8.93, 1.48, 3.63], [0.49, 5.28, 8.93], [4.33, 9.65, 11.67], [9.68, 7.01, 0.54], [4.66, 4.78, 14.13], [6.19, 6.22, 9.45], [3.0, 3.86, 10.4], [9.96, 11.74, 11.65]], "Ge": [[14.15, 9.3, 5.94], [6.1, 8.86, 2.65], [8.24, 6.68, 4.57], [9.57, 1.17, 7.17], [4.06, 0.96, 4.76], [10.13, 9.25, 13.78], [10.27, 0.79, 0.66], [4.13, 1.89, 7.04], [11.59, 13.69, 4.47], [14.1, 1.83, 2.64], [7.03, 4.8, 13.33], [12.0, 12.07, 13.07], [1.6, 6.19, 12.58], [11.16, 6.0, 3.78], [0.35, 7.3, 4.64], [3.1, 1.37, 10.56], [1.85, 7.05, 1.39], [7.67, 12.01, 6.78], [3.16, 9.11, 4.73], [6.43, 8.41, 7.14], [5.02, 12.36, 9.95], [12.84, 6.61, 7.87], [4.83, 4.28, 8.79], [3.32, 1.61, 1.42], [11.24, 3.92, 9.47], [7.88, 10.19, 14.16], [9.05, 2.62, 12.44]], "Se": [[6.66, 6.56, 2.73], [1.13, 1.3, 0.67], [11.47, 1.49, 5.83], [10.45, 9.36, 11.43], [10.8, 6.21, 8.94], [4.98, 0.14, 11.34], [6.6, 8.25, 13.46], [9.67, 13.36, 3.09], [7.7, 1.24, 5.69], [5.51, 9.59, 4.99], [5.47, 12.75, 7.64], [1.06, 0.92, 11.73], [4.19, 13.56, 1.68], [10.18, 8.11, 4.11], [2.07, 10.24, 6.48], [12.18, 0.18, 10.36], [12.94, 8.98, 7.94], [8.22, 9.79, 7.78], [1.24, 3.32, 4.0], [8.64, 3.57, 0.44], [13.82, 7.85, 2.47], [6.9, 1.4, 2.36], [13.39, 3.25, 8.65], [1.41, 8.37, 13.46], [11.13, 3.68, 11.83], [13.06, 5.6, 5.55], [9.04, 0.28, 12.63], [2.67, 6.78, 4.82], [6.01, 2.21, 8.42], [3.0, 11.13, 10.21], [11.83, 6.1, 14.15], [11.83, 10.47, 0.67], [13.95, 6.18, 11.01], [7.85, 10.41, 2.39], [12.41, 14.05, 0.08], [2.69, 10.22, 2.69], [4.72, 7.95, 8.74], [12.0, 2.83, 2.2], [4.67, 2.41, 13.79], [2.47, 0.73, 8.35], [9.25, 3.1, 8.46], [3.56, 4.2, 6.76], [9.41, 4.57, 4.43], [2.53, 13.34, 4.92], [7.12, 3.45, 11.34], [1.08, 4.87, 0.28], [13.99, 11.47, 11.92], [13.7, 12.75, 7.17], [7.38, 6.27, 6.83], [9.04, 13.44, 8.65], [12.86, 10.52, 4.36]]}}, "density": {"method": "The volume that VASP's r²SCAN+rVV10 gave after the learned potential's quench.", "known_error": "It was about 4% under the measured density in 32 chalcogenide glasses and films.", "g_per_cm3": 4.45}, "thermal_conductivity": {"method": "Calculated by the harmonic theory of Allen and Feldman, in r²SCAN+rVV10 without spin, by our plane-wave PAW DFT code. That relaxed the cell's atoms again at its volume, to 0.003 eV/Å, and found its force constants by perturbation theory, at 300 eV and Γ. They were interpolated to 4×4×4 wavevectors, with the long-ranged forces of the Born charges. A mode's diffusivity sums its couplings to the others by the heat flux, and we gave that sum's delta function a Gaussian's standard deviation of 0.42 meV, which is four spacings of the lower half of the modes. The modes have Bose–Einstein statistics, and the structure is frozen at every temperature. Anharmonicity, the long free paths of sound waves, any electrons' heat and a film's interfaces are left out.", "known_error": "It usually reads low, and it failed its check on changes. For about 35 chalcogenide glasses and films at room temperature, it gave a median of about 0.75 of the measured value, and 0.6 to 1.15 for eight in ten. Most bulk selenides read about 0.7, as did Ge₂Sb₂Te₅, the best-measured film, while one laboratory's films and two Te-rich glasses mostly read high. It followed the changes among bulk Ge–Ga–Se glasses, but among like tellurides it did worse than assuming none. Other temperatures are unchecked, and many such glasses soften or crystallise below 600 K.", "at_300_k_w_per_m_k": 0.174, "along_x_y_and_z_at_300_k_w_per_m_k": [0.187, 0.156, 0.18], "by_temperature_w_per_m_k": {"100 K": 0.154, "150 K": 0.165, "200 K": 0.17, "250 K": 0.173, "300 K": 0.174, "400 K": 0.176, "500 K": 0.177, "600 K": 0.177}}, "dielectric_response": {"method": "Perturbation theory in r²SCAN+rVV10 by our DFT code, on one shifted k-point, with the ions' part from the harmonic modes at Γ. One soft mode can dominate that part in a cell.", "known_error": "These weren't checked against measurements, and defect levels in a quenched cell's gap can inflate them. In 99 chalcogenide cells the electronic constant was a median 6% above that of a method in VASP, and the static one 9%.", "electronic_dielectric_constant": 8.94, "static_dielectric_constant": 16.1, "mean_born_charges_e": {"As": 0.66, "Ge": 2.21, "Se": -1.46}}, "run_times": ["r²SCAN+rVV10 relaxation, perturbation theory with a field and Allen–Feldman sums in our DFT code (100 atoms): 1,204 s on 16 vCPUs (AMD EPYC)."]}